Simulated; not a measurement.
{"formula": "Ni(BF4)F", "space_group": "C2/c", "property": "band gap and magnetic moments under pressure", "method": {"name": "r²SCAN+U (U = 2.4 eV on Ni), from cells of slightly less and more volume with the shape and atoms relaxed, at 0 K", "program": "dft", "known_error": "In our tests of r²SCAN on nine mostly stiff crystals without moments, the gap's dE/d ln V was on average 1.0 eV from the measured one and its dE/dP 7 meV per GPa, though a soft crystal's error per GPa can be many times that, and those tests say nothing of a magnet's slopes."}, "notes": ["The remaining notes are on the crystal's structure and ground state.", "In our tests on five chlorides and bromides, the gap in r²SCAN with a U was up to 1.5 eV too narrow. We have tested no fluoride, whose gap may be several eV too narrow.", "r²SCAN+U can choose the wrong magnetic order, or give one to a crystal that really has none."], "caution": "Some of these results are doubtful; see the notes after them.", "values": {"gap_slope_with_pressure_meV_per_GPa": 11.8, "gap_slope_with_log_volume_eV": -0.37, "least_direct_gap_slope_with_log_volume_eV": -0.65, "log_moment_slope_with_log_volume": 0.0, "hydrostatic_bulk_modulus_GPa": 31.5}, "structure": {"cell": {"a": 7.348, "b": 7.046, "c": 7.194, "beta": 119.56}, "sites": [["Ni", "4a", 0, 0, 0], ["B", "4e", 0, 0.3945, 0.25], ["F", "4e", 0, 0.9109, 0.25], ["F", "8f", 0.0101, 0.2806, 0.4151], ["F", "8f", 0.177, 0.4895, 0.8315]], "relaxed_in": "r²SCAN+U (U = 2.4 eV on Ni)", "starting_structure": "a calculated one from the Alexandria database"}, "ground_state": {"method": "r²SCAN+U", "program": "dft", "energy_above_hull_meV_per_atom": 0, "band_gap_eV": 4.55, "magnetic_order": "antiferromagnetic"}, "notes_on_the_results": {"notes": ["With 2% less and more volume (steps of 0.02 in ln V), and the shape and atoms relaxed, in the same magnetic order, the pressure changes by +0.70 and −0.57 GPa, which is a bulk modulus of 31.5 GPa. Each 1% of volume changes a by 0.12%, b by 0.73% and c by 0.10%, and the angles too.", "The r²SCAN+U gap changes by +6 meV when squeezed and by −9 meV when stretched, so dE/d ln V is −0.37 eV and dE/dP is 11.8 meV per GPa.", "The least direct gap changes by +13 meV when squeezed and by −13 meV when stretched, so its dE/d ln V is −0.65 eV and its dE/dP is 20.6 meV per GPa.", "The integral of the spin density's size, which is 0.28 μB per atom, changes by +0.01% when squeezed and by −0.01% when stretched, so d ln m/d ln V is 0.00.", "A slope of under 1 eV in the volume is within the method's error, so even its sign is unsure."]}, "run_times": {"this_property": ["r²SCAN+U relaxation in a fixed cell, 9 runs (14 atoms, 243 k-points, spin-polarised): from 30 s (1 step) to 82 s (5 steps) on 16 vCPUs (AMD EPYC), summing to 8.8 min.", "r²SCAN+U single point with band energies, 3 runs (14 atoms, 243 k-points, spin-polarised): from 27 s (bands at 69 k-points) to 30 s (bands at 71 k-points) on 16 vCPUs (AMD EPYC), summing to 87 s.", "Together these used 2.7 vCPU-hours."]}}